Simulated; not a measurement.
{"formula": "Ba2Pd4InGa3", "space_group": "P-4m2", "property": "plasma frequency and Fermi velocity", "method": {"name": "r²SCAN", "program": "The DFT code and BoltzTraP2 26.3.1", "known_error": "In our tests on 28 metals, its plasma frequencies missed the measured ones by 13% in the median and were mostly too high, most of all in the magnets Fe and FeSn, at 1.7 and 2.6 times the measured."}, "notes": ["BoltzTraP2 interpolated the bands from 228 irreducible k-points. The sums over the Fermi surface are at 300 K, without spin–orbit coupling. The plasma frequency is Drude's, unscreened. All electrons are taken to have one mean free path λ, which isn't calculated. Correlations that make electrons heavier are left out."], "structure": {"cell": {"a": 4.552, "c": 10.64}, "sites": [["Ba", "2g", 0, 0.5, 0.2402], ["Pd", "1a", 0, 0, 0], ["Pd", "1b", 0.5, 0.5, 0], ["Pd", "2g", 0, 0.5, 0.6389], ["In", "1c", 0.5, 0.5, 0.5], ["Ga", "1d", 0, 0, 0.5], ["Ga", "2g", 0, 0.5, 0.8892]], "relaxed_in": "r²SCAN", "starting_structure": "a calculated one from the Alexandria database"}, "values": {"plasma_frequency_eV": 4.6, "rms_fermi_velocity_1e5_m_per_s": 5.82, "resistivity_times_mean_free_path_1e-16_ohm_m2": 14.3, "lowest_plasma_frequency_eV": 3.36, "highest_plasma_frequency_eV": 5.11, "resistivity_times_mean_free_path_along_best_axis_1e-16_ohm_m2": 11.2, "resistivity_times_mean_free_path_along_worst_axis_1e-16_ohm_m2": 31.1}, "ground_state": {"method": "r²SCAN", "program": "dft", "energy_above_hull_meV_per_atom": 55, "magnetic_order": "none"}, "notes_on_the_results": {"notes": ["The plasma frequency is 5.11 eV in the ab plane and 3.36 along c, with a root mean square of 4.60. On their own k-mesh, these sums have 0.53 states per eV and atom at the Fermi level.", "The resistivity times λ is 11.2 × 10⁻¹⁶ Ω m² in the ab plane and 31.1 along c, with a harmonic mean of 14.3."]}, "run_times": {"this_property": ["r²SCAN single point with band energies (10 atoms, 196 k-points, bands at 40 k-points): 30 s on 4 vCPUs (AMD EPYC).", "r²SCAN single point with band energies, 4 runs (10 atoms, 196 k-points): from 15 s (bands at 228 k-points) to 40 s (bands at 320 k-points) on 16 vCPUs (AMD EPYC), summing to 1.8 min.", "BoltzTraP2, band interpolation and Boltzmann transport, 3 runs (10 atoms, 10 bands): from 6 s (40 irreducible k-points) to 6 s (228 irreducible k-points) on 4 vCPUs (AMD EPYC), summing to 18 s.", "Together these used 31 vCPU-minutes."]}}